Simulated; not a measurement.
{"formula": "Nb2Se9", "space_group": "C2/c", "property": "refractive index and optical absorption", "method": {"name": "r²SCAN+rVV10 by independent particles, moved to HSE06's gap, without excitons, local fields, phonons or spin–orbit coupling", "program": "dft", "known_error": "In our tests on 54 crystals with direct gaps over 1.2 eV, it missed the refractive index measured below the gap by 3% on average, while Abbe numbers were about a quarter too high, and absorption near the edge was often only half the measured."}, "notes": ["Local fields would lower the index and the absorption most for light polarised perpendicular to its chains.", "The onsets share the error of HSE06's gap. In our tests on 150 semiconductors to which it gave 1 to 4 eV, HSE06 missed the measured gap by 0.3 eV on average, and was up to about 1 eV too narrow in ionic ones.", "Coordinates of k are in the reciprocal axes of the conventional cell."], "caution": "The crystal's structure or ground state is in some doubt; see the notes after the results.", "structure": {"cell": {"a": 10.929, "b": 12.786, "c": 8.191, "beta": 94.77}, "sites": [["Nb", "8f", 0.1312, 0.2316, 0.4139], ["Se", "4e", 0, 0.0813, 0.25], ["Se", "8f", 0.0591, 0.1474, 0.9588], ["Se", "8f", 0.1042, 0.3062, 0.1011], ["Se", "8f", 0.1621, 0.3488, 0.6791], ["Se", "8f", 0.2343, 0.4187, 0.4439]], "relaxed_in": "r²SCAN+rVV10", "starting_structure": "a guess, made by putting other elements into another crystal's structure, and relaxing or resizing it with learned potentials"}, "values": {"refractive_index_at_long_wavelengths": 3.04, "electronic_permittivity": 9.26, "refractive_index_at_589_nm": 3.73, "refractive_index_at_589_nm_by_polarisation": {"along b": 3.08, "nearly perpendicular to the bc plane": 3.3, "at 4° from c": 4.63}, "birefringence_at_long_wavelengths": 0.521, "birefringence_at_589_nm": 1.544, "abbe_number": null, "onset_of_direct_absorption_at_1_per_μm_eV": 1.48, "onset_above_band_gap_eV": 0.09, "onset_of_direct_absorption_at_10_per_μm_eV": 2.22, "direct_absorption_at_589_nm_per_μm": 6.9, "efficiency_of_an_ideal_solar_cell_0.5_μm_thick_by_direct_absorption_percent": 29.1}, "ground_state": {"method": "r²SCAN+rVV10", "program": "dft", "energy_above_hull_meV_per_atom": 0, "magnetic_order": "none"}, "notes_on_the_results": {"notes": ["Every transition is moved up by 0.57 eV, which makes the least direct gap 1.45 eV, as in HSE06. The band gap in HSE06 is 1.39 eV, and without phonons nothing is absorbed between the two.", "The transition across r²SCAN+rVV10's least direct gap, at a point near k = (0.14, 0.94, −0.37), is weak: its Kane energy 2|p|²/m is 0.10 eV, as a mean over polarisations. The first transition at that point whose mean Kane energy is 1 eV or more lies 0.90 eV higher.", "Some polarisation reaches 1 per μm at 1.45 eV, and at 1.59 eV all of them do, a spread of 0.14 eV. The first polarisation lies at 36° from c and the last along b, 90° apart.", "Up to 8 eV, the mean ε₂, smoothed, has peaks of 9.1 at 2.4 eV, 11 at 4.1 eV and 11 at 5.4 eV.", "Light of 589 nm lies above the direct gap, so the index there is the real part of a complex one, which we haven't tested and which can change fast with the wavelength. The mean index doesn't rise from 656 nm to 486, where it is 3.53 and 2.92, so it has no Abbe number.", "Sunlight (AM1.5G) offers 33.1 mA/cm² above the band gap of 1.39 eV, of which a film 500 nm thick on a mirror, with no reflection at its front, absorbs 28.9 by direct transitions. With only the radiative loss of a perfect absorber with that gap, a film's efficiency would be 29.1%.", "The remaining notes are on the crystal's structure and ground state.", "At its size, the gap in r²SCAN+rVV10 is typically 20 to 40% too narrow, by our tests, and can be under half the real one."]}, "run_times": {"this_property": ["HSE06 single point with band energies (22 atoms, 30 k-points, bands at 7 k-points): 87 s on 32 vCPUs (AMD EPYC).", "r²SCAN+rVV10 single point with independent-particle optics, 2 runs (22 atoms, 75 k-points): 37 s (1 k-point for the optics, 54 empty bands) and 30 min (123 empty bands) on 16 vCPUs (AMD EPYC).", "Together these used 9.1 vCPU-hours."]}}